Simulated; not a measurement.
{"formula": "Y4CP", "space_group": "C2/c", "property": "orbital make-up of the electronic states", "method": {"name": "r²SCAN+rVV10, with Löwdin's projections of the states", "program": "our DFT code", "known_error": "In our tests on 61 crystals, our DFT code and VASP agreed within 0.05 eV on a centre and 1 point on a share nine times in ten, but another choice of orbitals often changes a share by 10 to 60% of itself, and typically moves a centre by 0.1 eV, or by 0.3 for an early metal's d and 0.7 for a metal's p."}, "notes": ["Our DFT code projects the states on free atoms' orbitals, made orthogonal by Löwdin's method, and our own script averages over energy, so counts and shares are approximate.", "A shell's centre is the mean energy of the middle 80% of its filled states, over all its element's atoms, and its marks are the means around their 10% and 90% points. Its count includes its share of the bonds, so a formally empty shell has one too.", "Energies are from the Fermi level, and states are counted down to −17 eV. A shell may have gaps between its marks, so its centre is a mean and needn't be a level. Weight in a distant band can pull a mark far out, and the centre too.", "Densities of states are of both spins, and are converged to about 5%, except beside narrow peaks and in dips. Those at the Fermi level are averaged over about 0.1 eV, so beside a steep edge they take in its tail.", "The rest of the states lies in shells that aren't named, such as most elements' outer s, or in no orbital, as between the atoms. Most metals' empty p shells aren't projected on, so their neighbours' counts and shares take in part of that weight.", "The d shell of Y is wide enough to take in part of the neighbours' states, so its weight in the filled states and at the Fermi level can be too high."], "caution": "The crystal's structure or ground state is in some doubt; see the notes after the results.", "values": {"filled_shells": {"Y 4d": {"electrons_per_atom": 1.9, "centre_eV": null, "lower_mark_eV": null, "upper_mark_eV": -0.3}, "C 2p": {"electrons_per_atom": 3.4, "centre_eV": -2.02, "lower_mark_eV": -3.1, "upper_mark_eV": -1.3}, "P 3p": {"electrons_per_atom": 3.9, "centre_eV": -3.0, "lower_mark_eV": -3.9, "upper_mark_eV": -1.7}}, "states_at_the_fermi_level_per_eV_per_atom": 0.55, "mean_states_per_eV_per_atom_in_ranges_from_the_fermi_level": {"−1.5 to 0 eV": 0.56, "−0.3 to 0 eV": 0.56, "0 to 0.3 eV": 0.65, "0 to 1.5 eV": 0.66}, "shares_at_the_fermi_level_percent": {"Y 4d": 87, "C 2p": 2, "P 3p": 1, "the rest": 10}, "states_at_the_fermi_level_per_eV_per_atom_of_its_element": {"Y 4d": 0.71, "C 2p": 0.073, "P 3p": 0.044}}, "structure": {"cell": {"a": 7.649, "b": 14.853, "c": 6.463, "beta": 124.89}, "sites": [["Y", "8f", 0.2119, 0.1847, 0.2347], ["Y", "8f", 0.2263, 0.0557, 0.7225], ["C", "4e", 0, 0.0641, 0.25], ["P", "4e", 0, 0.5733, 0.25]], "relaxed_in": "r²SCAN+rVV10", "starting_structure": "a calculated one from the Alexandria database"}, "ground_state": {"method": "r²SCAN+rVV10", "program": "our DFT code", "energy_above_hull_meV_per_atom": 72, "magnetic_order": "ferromagnetic", "kind_of_order_is_decided_in_this_method": false}, "notes_on_the_results": {"notes": ["Part of Y 4d lies far down, among the s bands, which pull its lower mark down to −6.5 eV, and can pull its centre too, which comes out at −1.79 eV, so neither is given as a value.", "Within 1.5 eV of the Fermi level the density of states, per eV and atom and averaged over about 0.1 eV, is highest (1.02) at −0.55 eV. It stays above half of that from −0.88 to +0.47 eV. Within 1.5 eV of the Fermi level it is lowest (0.14) at −1.40 eV.", "The remaining notes are on the crystal's structure and ground state.", "The magnetic order is undecided, since a rougher run with opposed spins, which are slight within the atomic spheres, ended near or below parallel spins and wasn't followed up. DFT often gives a metal weak moments that the real one lacks, so this one's may not be real."]}, "run_times": {"this_property": ["Our DFT code, r²SCAN+rVV10 single point with density of states (12 atoms, 6×6×6 k-mesh, 12×12×12 k-mesh for the density of states, spin-polarised): 2.3 min on 16 vCPUs (AMD EPYC)."]}}